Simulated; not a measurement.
{"series": "CFCO* → CF* + CO*, on the clean faces of conductors", "what_changes": "the face", "about": "These values are gathered from the members' own records, and the series may have further members that aren't given here. A pair of members is compared in the methods that have both. The methods disagree on it if two put it in opposite orders, each by more than any stated margin, and it's otherwise too close to tell if one is within that margin. Signs are counted likewise. A percentage is null where the mean size is within the margin. Agreement between methods doesn't show that they're right.", "quantities": [{"quantity": "the reaction's energy, in eV", "methods_and_checks": ["Plane-wave PAW DFT. rev-vdW-DF2 made the structures and vibrations, from starts that learned potentials proposed, and r²SCAN+rVV10, optB88-vdW and RPBE are single points on those structures. optB88-vdW is close kin to rev-vdW-DF2, so their agreement shows little, and RPBE has no dispersion, so it binds large fragments too weakly. A star marks what is adsorbed. Each fragment is alone in its cell on a clean face, where a film that grows is crowded and rough. Energies are electronic, with no zero-point energy unless they say so. Against 9 binding energies of H, O and small molecules on Ru, Rh and Ir, derived from measurements, the mean absolute error was 0.33 eV (29% of the mean size) in rev-vdW-DF2, 0.49 (43%) in r²SCAN+rVV10, 0.33 (29%) in optB88-vdW and 0.29 (25%) in RPBE. In rev-vdW-DF2, all of them were too strong. RPBE's error is mostly that of NH₃ and two alkanes, which it binds too weakly or not at all. In rev-vdW-DF2, 7 differences between them of over 0.2 eV (0.61 on average) were 25% off, and 100% had the right sign. So rev-vdW-DF2 missed our pass mark (0.2 eV and 25%, with differences under 50% off and 85% right in sign). Trends between faces are barely tested. No measured case had a halogen, a precursor or a large ligand, or was on Mo or a compound."], "members": [{"member": "Rh(211)", "rev-vdW-DF2": -0.99, "r²SCAN+rVV10": -0.97, "optB88-vdW": -1.05, "RPBE": -1.37}, {"member": "Ru(0001)", "rev-vdW-DF2": -1.3, "r²SCAN+rVV10": -1.35, "optB88-vdW": -1.4, "RPBE": -1.54}], "agreement": {"margin": 0.05, "all methods but RPBE": {"on_each_member's_sign": {"agree": 2, "disagree": 0}, "on_each_pair's_order": {"agree": 1, "disagree": 0}}, "all methods": {"on_each_member's_sign": {"agree": 2, "disagree": 0}, "on_each_pair's_order": {"agree": 1, "disagree": 0}}, "r²SCAN+rVV10 against rev-vdW-DF2": {"on_each_member's_sign": {"agree": 2, "disagree": 0}, "on_each_pair's_order": {"agree": 1, "disagree": 0}, "mean_difference": -0.015, "mean_absolute_difference_as_percent_of_the_mean_size": 3.1, "mean_absolute_difference_in_changes_between_members_as_percent_of_their_mean_size": 22.6}, "optB88-vdW against rev-vdW-DF2": {"on_each_member's_sign": {"agree": 2, "disagree": 0}, "on_each_pair's_order": {"agree": 1, "disagree": 0}, "mean_difference": -0.08, "mean_absolute_difference_as_percent_of_the_mean_size": 7.0, "mean_absolute_difference_in_changes_between_members_as_percent_of_their_mean_size": 12.9}, "RPBE against rev-vdW-DF2": {"on_each_member's_sign": {"agree": 2, "disagree": 0}, "on_each_pair's_order": {"agree": 1, "disagree": 0}, "mean_difference": -0.31, "mean_absolute_difference_as_percent_of_the_mean_size": 27.1, "mean_absolute_difference_in_changes_between_members_as_percent_of_their_mean_size": 45.2}}}, {"quantity": "the barrier, as the rise from the reactants to the highest of them, the top and the products, in eV", "methods_and_checks": ["Plane-wave PAW DFT. rev-vdW-DF2 made the structures and vibrations, from starts that learned potentials proposed, and r²SCAN+rVV10, optB88-vdW and RPBE are single points on those structures. optB88-vdW is close kin to rev-vdW-DF2, so their agreement shows little, and RPBE has no dispersion, so it binds large fragments too weakly. A star marks what is adsorbed. Each fragment is alone in its cell on a clean face, where a film that grows is crowded and rough. Energies are electronic, with no zero-point energy unless they say so. Against 15 barriers of small molecules on Ru, Rh, Ir and NiAl, derived from measurements (three are those of functionals that match molecular beams, one of them RPBE), the mean absolute error was 0.41 eV (46% of the mean size) in rev-vdW-DF2, 0.50 (55%) in r²SCAN+rVV10, 0.35 (39%) in optB88-vdW and 0.16 (18%) in RPBE. On average rev-vdW-DF2 put the 7 from the gas 0.56 eV (77%) too low, the 5 splittings on the surface 0.29 eV (31%) too low and the 3 recombinations 0.28 eV (22%) too high. In rev-vdW-DF2, 29 differences between them of over 0.2 eV (0.87 on average) were 58% off, and 86% had the right sign. So rev-vdW-DF2 missed our pass mark (0.2 eV and 25%, with differences under 50% off and 85% right in sign). RPBE met it. Trends between faces are barely tested. No measured case had a halogen, a precursor or a large ligand, or was on Mo or a silicide."], "members": [{"member": "Rh(211)", "rev-vdW-DF2": 0.74, "r²SCAN+rVV10": 0.78, "optB88-vdW": 0.7, "RPBE": 0.65}, {"member": "Ru(0001)", "rev-vdW-DF2": 0.25, "r²SCAN+rVV10": 0.3, "optB88-vdW": 0.25, "RPBE": 0.18}], "agreement": {"margin": 0.05, "all methods but RPBE": {"on_each_member's_sign": {"agree": 2, "disagree": 0}, "on_each_pair's_order": {"agree": 1, "disagree": 0}}, "all methods": {"on_each_member's_sign": {"agree": 2, "disagree": 0}, "on_each_pair's_order": {"agree": 1, "disagree": 0}}, "r²SCAN+rVV10 against rev-vdW-DF2": {"on_each_member's_sign": {"agree": 2, "disagree": 0}, "on_each_pair's_order": {"agree": 1, "disagree": 0}, "mean_difference": 0.045, "mean_absolute_difference_as_percent_of_the_mean_size": 9.1, "mean_absolute_difference_in_changes_between_members_as_percent_of_their_mean_size": 2.0}, "optB88-vdW against rev-vdW-DF2": {"on_each_member's_sign": {"agree": 2, "disagree": 0}, "on_each_pair's_order": {"agree": 1, "disagree": 0}, "mean_difference": -0.02, "mean_absolute_difference_as_percent_of_the_mean_size": 4.0, "mean_absolute_difference_in_changes_between_members_as_percent_of_their_mean_size": 8.2}, "RPBE against rev-vdW-DF2": {"on_each_member's_sign": {"agree": 2, "disagree": 0}, "on_each_pair's_order": {"agree": 1, "disagree": 0}, "mean_difference": -0.08, "mean_absolute_difference_as_percent_of_the_mean_size": 16.2, "mean_absolute_difference_in_changes_between_members_as_percent_of_their_mean_size": 4.1}}}]}